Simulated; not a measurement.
{"formula": "CaNi", "space_group": "P6_3/mmc", "property": "electric field gradients and quadrupole couplings", "method": {"name": "r²SCAN+rVV10", "program": "our DFT code", "known_error": "In our tests on 74 crystals, none a known magnet or with a U, 83 quadrupole couplings lay typically 10% from the measured ones, but small ones can be far off, and in four salts with nearly degenerate d orbitals Fe's Mössbauer splittings were mostly 1.6 to 3 times too large."}, "notes": ["The gradients are for atoms at rest. Vzz is the tensor's principal value of largest size. A coupling is the size of eQVzz/h, for the isotope's tabulated quadrupole moment Q (Stone, IAEA, INDC(NDS)-0833, 2021). A site's number counts its element's sites in the structure's order.", "The gradients are those of the magnetic state, whose order, uneven filling of the orbitals or slight distortion can give a site a gradient or an asymmetry that the structure's symmetry forbids. Where it makes a site's atoms differ, the largest is given. An NQR line leaves out the hyperfine field of that order, which would split it."], "caution": "Some of these results are doubtful; see the notes after them.", "structure": {"cell": {"a": 3.918, "c": 14.636}, "sites": [["Ca", "4f", "1/3", "2/3", 0.6209], ["Ni", "2b", 0, 0, 0.25], ["Ni", "2c", "1/3", "2/3", 0.25]], "relaxed_in": "r²SCAN+rVV10", "starting_structure": "a calculated one from the Alexandria database"}, "values": {"sites": {"Ca": {"Vzz_1e21_V_per_m2": -1.05, "asymmetry": 0.0, "Vzz_axis": "along c", "isotope": "43Ca", "quadrupole_coupling_size_MHz": 1.04, "highest_NQR_line_MHz": 0.222}, "Ni1": {"Vzz_1e21_V_per_m2": -4.29, "asymmetry": 0.0, "isotope": "61Ni", "quadrupole_coupling_size_MHz": 16.8, "highest_NQR_line_MHz": 8.4}, "Ni2": {"Vzz_1e21_V_per_m2": -4.18, "asymmetry": 0.0, "isotope": "61Ni", "quadrupole_coupling_size_MHz": 16.4, "highest_NQR_line_MHz": 8.18}}}, "ground_state": {"method": "r²SCAN+rVV10", "program": "our DFT code", "energy_above_hull_meV_per_atom": 7, "magnetic_order": "ferromagnetic", "kind_of_order_is_decided_in_this_method": false}, "notes_on_the_results": {"notes": ["The gradient at Ni1 and Ni2 is less sure than the known error says. In our repeats of gradients over 0.3 × 10²¹ V/m² that passed our other checks, our DFT code's and VASP's sizes differed by over a quarter at 17 of 48 sites of Ni and 12 of 44 of Ir, against 4% of all others.", "At Ni1 and Ni2, a coarser mesh of k-points may change the gradient by up to a quarter, or by 0.04 × 10²¹ V/m² where it is small.", "The remaining notes are on the crystal's structure and ground state.", "The magnetic order is undecided, since the lowest states are too close to rank with confidence. DFT often gives a metal weak moments that the real one lacks, so this one's may not be real."]}, "run_times": {"this_property": ["Our DFT code, r²SCAN+rVV10 single point with electric field gradients, 2 runs (8 atoms, spin-polarised): 29 s (1,280 k-points) and 50 s (2,646 k-points) on 16 vCPUs (AMD EPYC)."]}}